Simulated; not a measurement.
{"step": "NH3* → NH2* + H*", "covered_by": "O*, 9 in the cell, or 8.0 a nm²", "face": "Mo(110)", "about": "Part of a network of reactions for the thermal atomic layer deposition of Mo on itself. The slab was cut from the crystal at rev-vdW-DF2's lattice (a = 3.149 Å), and is 6.7 Å thick, with its lowest 50% of atoms held. In rev-vdW-DF2's tests of this slab with Cl, CO and an adatom, a finer k-mesh than the energies' moved an energy of adsorption by up to 0.03 eV (1.5%), a wider cell (where the site was the same) by 0.02 eV (0.8%), and more held layers by 0.02 eV (0.9%), where the percentages are of those energies' mean size. ", "method": "Plane-wave PAW DFT in our DFT code. rev-vdW-DF2 made the structures and vibrations, from starts that learned potentials proposed, and r²SCAN+rVV10, optB88-vdW and RPBE are single points on those structures. optB88-vdW is close kin to rev-vdW-DF2, so their agreement shows little. RPBE has no dispersion, so it binds large fragments too weakly, to the slab and to each other. A star marks what is adsorbed. Energies are electronic, with no zero-point energy unless they say so. PET-MAD ran with D3 dispersion. The slab is Mo64, with its lowest 32 atoms held, in a cell of 1.12 nm² by 22.5 Å, with a dipole correction. Its k-mesh is 2×2 shifted for structures and 3×3 for energies, which are extrapolated from a Gaussian smearing of 0.2 eV. Each energy had a search for lower electronic states. rev-vdW-DF2's also tested for a magnet, and the other methods have spin only where it found one. In a bond or a structure the slab's atoms are marked (s) and the layer's (l), and z is from the slab's highest atom under the layer alone. Atoms count as bonded within 1.22 times the sum of their covalent radii plus 0.1 Å, and hollows of different stacking aren't told apart. Wavenumbers are with the slab held still, so by the reduced mass the stretch of a bond to one of its atoms is too low, by up to about half where that atom is much the lighter. The layer is held still too, so the stretch of a heavy atom's bond to one of its light atoms can be several times too low. The layer's copies are spectators, and whatever the equation names is added to them. Every structure has that same count, which stay whole on the slab but are arranged anew, and its energy is taken against the layer alone, as its own search arranged it, which needn't be the lowest way. What is added can squeeze the spectators into the rest of a small cell, which can cost more than on a wide face at this coverage. Only a metal atom that is added, bare or in a complex, may bond to spectators, and not if one of its ligands is their like. Any other bond to one counts as another species, and so as another step. Whether such a layer would form, or last at a process's temperature, isn't tested here. Each reactant and product is at its lowest found, in a cell of its own with the whole layer.", "the_layer_alone_in_rev-vdW-DF2": {"copies_by_their_bonds": {"O to 3 Mo": 9}}, "search": "The learned potential PET-MAD began 18 scans and 40 guesses with the bonds half made, tried tops in 64 further arrangements of the spectators, and refined the lowest. DFT tried 3 of its lowest paths, and a lower one may exist. Moves between sites, of the spectators too, are taken to be faster than the step.", "known_errors": ["Against 15 barriers of small molecules on Ru, Rh, Ir and NiAl, derived from measurements (three are those of functionals that match molecular beams, one of them RPBE), the mean absolute error was 0.41 eV (46% of the mean size) in rev-vdW-DF2, 0.50 (55%) in r²SCAN+rVV10, 0.35 (39%) in optB88-vdW and 0.16 (18%) in RPBE. On average rev-vdW-DF2 put the 7 from the gas 0.56 eV (77%) too low, the 5 splittings on the surface 0.29 eV (31%) too low and the 3 recombinations 0.28 eV (22%) too high. In rev-vdW-DF2, 29 differences between them of over 0.2 eV (0.87 on average) were 58% off, and 86% had the right sign. So rev-vdW-DF2 missed our pass mark (0.2 eV and 25%, with differences under 50% off and 85% right in sign). RPBE met it. Trends between faces are barely tested. No measured case had a halogen, a precursor or a large ligand, or was on Mo or a silicide.", "That check is of clean faces. Among spectators only two values were checked, water's binding among O on Ru and CO's barrier to burning among O on Rh (with 0.44 of a layer, against the measured 0.5), and the mean absolute error was 0.18 eV (20% of the mean size) in rev-vdW-DF2, 0.33 (37%) in r²SCAN+rVV10, 0.18 (21%) in optB88-vdW and 0.27 (30%) in RPBE. These are too few for a pass.", "A lower arrangement may exist. A fragment that is no step's reactant has seldom had such a start.", "Of 161 random states and tops on covered faces, a search twice as long from another seed found one lower by over 0.1 eV for 29 (18%), by 1.12 eV at most, and only a higher one for 25. It found one for 1 of the 2 that had none.", "In 14 random cases with no spin in the narrower cells, VASP's r²SCAN+rVV10 gave the saddles' heights over their two ends within 0.008 eV of this program's on average (1.0% of their mean size), and 0.04 eV at worst."], "outcome": "The top is a saddle that was converged on DFT's forces, with a negative curvature along its mode. DFT relaxations from its two sides gave the structures before and after it. Those could stop at 0.05 eV/Å, so either may be a shelf and no true minimum.", "top_above_the_reactants_eV": {"covered": {"rev-vdW-DF2": 0.97, "r²SCAN+rVV10": 0.98, "optB88-vdW": 1.05, "RPBE": 1.13, "range": "0.16 eV, 15% of their mean size (0.08 eV without RPBE)"}, "clean": {"rev-vdW-DF2": 0.76, "r²SCAN+rVV10": 0.78, "optB88-vdW": 0.82, "RPBE": 0.92}}, "top_above_the_free_molecule_eV": {"covered": {"rev-vdW-DF2": -0.19, "r²SCAN+rVV10": -0.26, "optB88-vdW": -0.14, "RPBE": 0.53, "range": "0.79 eV, 282% of their mean size (0.12 eV without RPBE)", "signs": "differ, but only by RPBE's"}, "clean": {"rev-vdW-DF2": -0.35, "r²SCAN+rVV10": -0.44, "optB88-vdW": -0.3, "RPBE": 0.26}}, "top_above_the_products_eV": {"covered": {"rev-vdW-DF2": 1.29, "r²SCAN+rVV10": 1.39, "optB88-vdW": 1.3, "RPBE": 1.21, "range": "0.18 eV, 14% of their mean size (0.10 eV without RPBE)"}, "clean": {"rev-vdW-DF2": 1.59, "r²SCAN+rVV10": 1.68, "optB88-vdW": 1.64, "RPBE": 1.57}}, "reaction_energy_eV": {"covered": {"rev-vdW-DF2": -0.33, "r²SCAN+rVV10": -0.41, "optB88-vdW": -0.25, "RPBE": -0.08, "range": "0.33 eV, 123% of their mean size (0.16 eV without RPBE)", "signs": "agree"}, "clean": {"rev-vdW-DF2": -0.83, "r²SCAN+rVV10": -0.9, "optB88-vdW": -0.82, "RPBE": -0.65}}, "rise_of_the_top_from_the_clean_face_eV": {"rev-vdW-DF2": 0.16, "r²SCAN+rVV10": 0.17, "optB88-vdW": 0.16, "RPBE": 0.27, "range": "0.11 eV, 58% of their mean size (0.01 eV without RPBE)", "signs": "agree"}, "rates": {"about": "By transition-state theory, at kT/h over the highest in free energy of the top and the two sides, with no tunnelling, diffusion or count of equivalent paths. Where two fragments meet, a constant is per site, and is to be multiplied by both coverages. The adsorbate's atoms vibrate harmonically on a rigid slab, with imaginary modes and those under 50 cm⁻¹ raised to that, which understates the entropy of what is loosely bound. They leave out the layer's own vibrations and the entropy of its arrangements.", "°C": [200, 300, 400], "forward": {"rev-vdW-DF2_zero_point_change_to_the_top_eV": -0.17, "rev-vdW-DF2_prefactor_over_the_top_at_300_°C_per_s": "2.0e+12", "log10_rate_constant_per_s": {"rev-vdW-DF2": [3.8, 5.3, 6.4], "r²SCAN+rVV10": [3.7, 5.2, 6.3], "optB88-vdW": [2.9, 4.6, 5.7], "RPBE": [2.1, 3.9, 5.1], "range": [1.7, 1.4, 1.3], "range_without_RPBE": [0.9, 0.7, 0.7]}}, "backward": {"rev-vdW-DF2_zero_point_change_to_the_top_eV": -0.02, "rev-vdW-DF2_prefactor_over_the_top_at_300_°C_per_s": "1.3e+13", "log10_rate_constant_per_s": {"rev-vdW-DF2": [-0.4, 2.0, 3.7], "r²SCAN+rVV10": [-1.4, 1.1, 3.0], "optB88-vdW": [-0.6, 1.9, 3.6], "RPBE": [0.5, 2.7, 4.3], "range": [1.9, 1.6, 1.3], "range_without_RPBE": [1.0, 0.9, 0.7]}}, "from_the_gas": {"about": "Of an ideal gas that is trapped at every collision, and then either leaves or takes this step, on 15 sites a nm². It assumes a free way to where the path begins, which may be a ready hole in the layer, so the real chance may be orders of magnitude lower.", "collisions_per_site_and_s_at_10_Pa": [20000.0, 18000.0, 16000.0], "log10_chance_per_collision_if_the_way_in_is_free": {"rev-vdW-DF2": [-0.9, -1.3, -1.5], "r²SCAN+rVV10": [-0.3, -0.7, -1.0], "optB88-vdW": [-1.4, -1.7, -1.9], "RPBE": [-8.5, -7.6, -6.9], "range": [8.2, 6.9, 5.9], "range_without_RPBE": [1.1, 1.0, 0.9]}}}, "in_rev-vdW-DF2": {"apart": {"NH3*": "N to 1 Mo", "H*": "H to 3 Mo", "NH2*": "N to 2 Mo"}, "along_the_path": {"before": {"eV_against_the_top_on_the_structures_mesh": -0.84, "parting_N1–H2_Å": 1.03, "bonded": "N to 1 Mo"}, "top": {"eV_against_the_top_on_the_structures_mesh": 0.0, "parting_N1–H2_Å": 1.39, "bonded": "N to 2 Mo; H to 1 Mo"}, "after": {"eV_against_the_top_on_the_structures_mesh": -1.34, "parting_N1–H2_Å": 2.8, "bonded": "N to 2 Mo; H to 3 Mo"}}, "at_the_top": {"bonds_to_the_slab_Å": {"N1–Mo(s)": [2.26, 2.31], "H2–Mo(s)": [1.86]}, "own_bonds_Å": {"N1–H3": 1.03, "N1–H4": 1.03}, "bader_charge_e": -0.24, "bader_charges_e": {"N1": -1.07, "H2": 0.05, "H3": 0.39, "H4": 0.39}, "work_function_eV": {"the_layer_alone": 5.43, "with_it": 4.93}, "wavenumbers_cm-1": "1316i 198 260 439 507 644 870 1011 1492 1616 3290 3381", "to_the_nearest_spectators_Å": ["H2–O(l) 2.61", "N1–O(l) 2.86", "N1–O(l) 2.99"], "structure_Å": "N1 0.00 0.00 1.67; H2 -1.23 0.60 1.44; H3 0.30 0.80 2.24; H4 -0.11 -0.81 2.29; Mo(s) -1.36 -0.33 -0.17; Mo(s) 1.29 -0.33 -0.16; O(l) -0.75 3.14 1.04; O(l) -1.91 -2.01 0.98; O(l) 2.65 -1.23 1.04"}}, "doubts": ["The barrier to getting through the layer from the gas has no estimate here, and may be what limits this step."], "run_times": ["a search for a fragment's layers with the learned potential PET-MAD (89 atoms): 1,288 s on 16 vCPUs (AMD EPYC).", "anneals by molecular dynamics, and relaxations with a learned potential, and not DFT (73 atoms): 126 s on one shared H100.", "relaxations with a learned potential, and not DFT (73 atoms): 1 s on one shared H100.", "rev-vdW-DF2 relaxation of a slab in our DFT code, 5 runs (73 atoms): 36 to 61 s each on 16 vCPUs (AMD EPYC).", "rev-vdW-DF2 single point on a slab in our DFT code, with a search for lower electronic states, 3 runs (73 to 77 atoms): 18 to 244 s each on 16 vCPUs (AMD EPYC).", "a search for a fragment's poses with the learned potential PET-MAD (68 atoms): 48 s on 16 vCPUs (AMD EPYC).", "a search for a step's saddles with the learned potential PET-MAD, 2 runs (68 to 77 atoms): 496 to 505 s each on 16 vCPUs (AMD EPYC).", "a search for a fragment's poses among spectators with the learned potential PET-MAD (77 atoms): 114 s on 16 vCPUs (AMD EPYC).", "rev-vdW-DF2 search for a saddle and its ends in our DFT code, with the learned potential PET-MAD choosing the steps (77 atoms): 749 s on 16 vCPUs (AMD EPYC).", "r²SCAN+rVV10 single point on a slab in our DFT code, with a search for lower electronic states, 2 runs (73 to 77 atoms): 95 to 125 s each on 16 vCPUs (AMD EPYC).", "optB88-vdW single point on a slab in our DFT code, with a search for lower electronic states, 2 runs (73 to 77 atoms): 36 to 41 s each on 16 vCPUs (AMD EPYC).", "RPBE single point on a slab in our DFT code, with a search for lower electronic states, 2 runs (73 to 77 atoms): 32 to 48 s each on 16 vCPUs (AMD EPYC).", "rev-vdW-DF2 force constants of an adsorbate by finite differences in our DFT code (77 atoms): 273 s on 16 vCPUs (AMD EPYC)."]}